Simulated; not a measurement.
{"formula": "C6H8KN5O2", "space_group": "C2/c", "property": "electric field gradients and quadrupole couplings", "method": {"name": "r²SCAN+rVV10", "program": "dft", "known_error": "In our tests on 74 crystals, 83 quadrupole couplings of various elements lay typically 10% from the measured ones, and within 25% four times in five, though small ones can be far off."}, "notes": ["The gradients are for atoms at rest. Vzz is the tensor's principal value of largest size. A coupling is the size of eQVzz/h, for the isotope's tabulated quadrupole moment Q (Stone, IAEA, INDC(NDS)-0833, 2021). A site's number counts its element's sites in the structure's order.", "Our tests had no ²H, and no ¹⁴N in a molecule. Where water or a CH₃, NH₃ or NH₄ group turns, a measured coupling is an average, and can be far smaller.", "The remaining notes are on the crystal's structure and ground state.", "The gap in r²SCAN+rVV10 is typically 20 to 30% too narrow, by our tests."], "caution": "Some of these results are doubtful; see the notes after them.", "structure": {"cell": {"a": 12.009, "b": 12.257, "c": 7.041, "beta": 116.21}, "sites": [["K", "4a", 0, 0, 0], ["C", "4e", 0, 0.413, 0.25], ["C", "4e", 0, 0.5316, 0.25], ["C", "8f", 0.101, 0.2415, 0.2762], ["C", "8f", 0.1059, 0.3544, 0.2785], ["O", "8f", 0.1576, 0.0925, 0.8668], ["N", "4e", 0, 0.1845, 0.25], ["N", "8f", 0.0605, 0.3041, 0.7835], ["N", "8f", 0.1015, 0.4062, 0.8061], ["H", "8f", 0.1361, 0.1705, 0.8458], ["H", "8f", 0.1819, 0.1943, 0.2952], ["H", "8f", 0.1898, 0.3958, 0.2974], ["H", "8f", 0.2411, 0.0889, 0.9857]], "relaxed_in": "r²SCAN+rVV10", "starting_structure": "a measured one from the Crystallography Open Database"}, "values": {"sites": {"K": {"Vzz_1e21_V_per_m2": -1.61, "asymmetry": 0.81, "isotope": "39K", "quadrupole_coupling_size_MHz": 2.34, "highest_NQR_line_MHz": 1.29}, "C1": {"Vzz_1e21_V_per_m2": 3.25, "asymmetry": 0.44}, "C2": {"Vzz_1e21_V_per_m2": -1.44, "asymmetry": 0.77}, "C3": {"Vzz_1e21_V_per_m2": 2.96, "asymmetry": 0.61}, "C4": {"Vzz_1e21_V_per_m2": 2.92, "asymmetry": 0.12}, "O": {"Vzz_1e21_V_per_m2": -12.6, "asymmetry": 0.86, "isotope": "17O", "quadrupole_coupling_size_MHz": 7.82, "highest_NQR_line_MHz": 2.12}, "N1": {"Vzz_1e21_V_per_m2": -9.12, "asymmetry": 0.24, "Vzz_axis": "along b", "isotope": "14N", "quadrupole_coupling_size_MHz": 4.51, "highest_NQR_line_MHz": 3.65}, "N2": {"Vzz_1e21_V_per_m2": -8.27, "asymmetry": 0.57, "Vzz_axis": "at 54° to its shortest bond (to N)", "isotope": "14N", "quadrupole_coupling_size_MHz": 4.09, "highest_NQR_line_MHz": 3.65}, "N3": {"Vzz_1e21_V_per_m2": -7.96, "asymmetry": 0.45, "Vzz_axis": "at 64° to its shortest bond (to N)", "isotope": "14N", "quadrupole_coupling_size_MHz": 3.93, "highest_NQR_line_MHz": 3.39}, "H1": {"Vzz_1e21_V_per_m2": 3.24, "asymmetry": 0.14, "isotope": "2H", "quadrupole_coupling_size_MHz": 0.224, "highest_NQR_line_MHz": 0.175}, "H2": {"Vzz_1e21_V_per_m2": 2.76, "asymmetry": 0.08, "isotope": "2H", "quadrupole_coupling_size_MHz": 0.19, "highest_NQR_line_MHz": 0.147}, "H3": {"Vzz_1e21_V_per_m2": 2.82, "asymmetry": 0.06, "isotope": "2H", "quadrupole_coupling_size_MHz": 0.195, "highest_NQR_line_MHz": 0.149}, "H4": {"Vzz_1e21_V_per_m2": 3.28, "asymmetry": 0.13, "isotope": "2H", "quadrupole_coupling_size_MHz": 0.227, "highest_NQR_line_MHz": 0.177}}}, "ground_state": {"method": "r²SCAN+rVV10", "program": "dft", "energy_above_hull_meV_per_atom": 199, "magnetic_order": "none"}, "notes_on_the_results": {"notes": ["By Löwdin's projections, N1's p orbital along the axis of Vzz holds 1.62 electrons, and the two across it 1.16 each on average; N2's p orbital along the axis of Vzz holds 1.46 electrons, and the two across it 1.08 each on average; N3's p orbital along the axis of Vzz holds 1.52 electrons, and the two across it 1.14 each on average. These counts move charge from anions to cations, so they compare only between sites with like neighbours, and to about 0.03 electron. In our tests such counts followed large changes of a gradient, but not always those of about 10%.", "Where the asymmetry is near 1, Vzz's sign and axis say little.", "The remaining notes are on the crystal's structure and ground state.", "Its volume ends 6% smaller than in the measured structure from which it began. The calculation leaves out thermal and zero-point expansion."]}, "run_times": {"this_property": ["r²SCAN+rVV10 single point with electric field gradients (44 atoms, 90 k-points): 15 s on 16 vCPUs (AMD EPYC).", "r²SCAN+rVV10 single point (44 atoms, 90 k-points): 20 s on 16 vCPUs (AMD EPYC).", "Together these used 9.3 vCPU-minutes."]}}